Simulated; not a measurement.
{"formula": "K2Cr2NpS6", "space_group": "C2/m", "property": "relaxed structure and formation energy", "method": {"name": "r²SCAN", "program": "dft", "known_error": "On compounds of Pa to Cm in our tests, with or without rVV10, it missed over 50 measured formation enthalpies by 0.07 to 0.08 eV per atom and 147 volumes by 2.2% on average."}, "notes": ["A learned potential took the relaxation's first steps, and DFT finished it. No distortion of lower symmetry was looked for, except any that an order of spins or orbitals brings, so the crystal may be unstable against one.", "The hull is built from a list of measured and predicted phases of these elements, in the same method. Most of those were relaxed by a learned potential and then loosely by DFT, which in a few left the potential's cell as it was.", "In our tests the cohesive energies of 22 transition metals missed by 0.4 eV per atom on average, and a compound carries its elements' errors in proportion.", "In our tests the cohesive energies of Th to Cm missed by up to 1 eV per atom.", "A label such as S1 counts that element's sites, in the structure's order.", "The formation energy is relative to bcc K, antiferromagnetic bcc Cr, α-Np and orthorhombic S₈.", "Our list of phases has no other structure of this formula, so none was compared.", "A partly filled 5f shell has several states in r²SCAN, and a calculation can end in one that is up to 0.1 eV per atom above the lowest, with another gap and another ranking of the magnetic orders.", "The moments on neptunium are the spins alone, without the orbital moment, which opposes the spin and is usually as large or larger. The real moments on neptunium, and their order, may be quite different, or they may vanish.", "Neptunium has no stable isotope, so this crystal is radioactive.", "r²SCAN can choose the wrong magnetic order, or give one to a crystal that really has none."], "caution": "Some of these results are doubtful; see the notes after them.", "values": {"formation_energy_eV_per_atom": -1.468, "energy_above_hull_meV_per_atom": 2, "cohesive_energy_eV_per_atom": 4.26, "band_gap_eV": 1.09, "gap_is_direct": false, "least_direct_gap_eV": 1.1, "density_g_per_cm3": 3.87, "volume_Å3_per_atom": 23.85, "magnetic_order": "ferromagnetic", "kind_of_order_is_decided_in_this_method": false, "net_moment_μB_per_formula_unit": 9.0, "dimensions_of_bonding": 3, "is_polar": false, "nearest_neighbours_Å": {"Cr–S": 2.45, "Np–S": 2.68, "K–S": 3.12}, "neighbours": {"K": "6 S (2 at 3.12, 2 at 3.20 and 2 at 3.23 Å)", "Cr": "6 S (4 at 2.45 and 2 at 2.47 Å) [CrS₆ octahedron, angles 83 to 94°]", "Np": "6 S at 2.68 Å [NpS₆ octahedron, angles 83 to 97°]", "S1": "2 Cr at 2.47 Å, 1 Np at 2.68 Å and 2 K at 3.23 Å", "S2": "2 Cr at 2.45 Å, 1 Np at 2.68 Å and 2 K at 3.12 and 3.20 Å"}, "shortest_distances_of_other_pairs_Å": {"K–K": 3.6, "Cr–Cr": 3.66, "Cr–Np": 3.66}, "lowest_mixture_of_other_formulas": [{"formula": "K3Cr11S18", "space_group": "C2/m", "share_of_atoms": 0.529, "formation_energy_eV_per_atom": -1.169, "structure_is_from": "the Materials Project"}, {"formula": "K2NpS3", "space_group": "C2/m", "share_of_atoms": 0.384, "formation_energy_eV_per_atom": -1.793, "structure_is_from": "Alexandria"}, {"formula": "Np3S5", "space_group": "Pnma", "share_of_atoms": 0.05, "formation_energy_eV_per_atom": -2.105, "structure_is_from": "the Materials Project"}, {"formula": "KNp2S6", "space_group": "Immm", "share_of_atoms": 0.037, "formation_energy_eV_per_atom": -1.582, "structure_is_by_analogy": true}], "energy_above_that_mixture_meV_per_atom": 2}, "structure": {"cell": {"a": 6.317, "b": 11.107, "c": 7.748, "beta": 105.16}, "sites": [["K", "4g", 0, 0.1619, 0], ["Cr", "4h", 0, 0.3333, 0.5], ["Np", "2c", 0, 0, 0.5], ["S", "4i", 0.3037, 0, 0.3147], ["S", "8j", 0.2375, 0.1809, 0.6828]], "relaxed_in": "r²SCAN", "before_relaxation": {"source": "a calculated one from the Alexandria database", "space_group": "C2/m", "cell": {"a": 6.281, "b": 11.021, "c": 7.797, "beta": 104.84}, "sites": [["K", "4g", 0, 0.162, 0], ["Cr", "4h", 0, 0.3333, 0.5], ["Np", "2c", 0, 0, 0.5], ["S", "4i", 0.3041, 0, 0.3158], ["S", "8j", 0.237, 0.1803, 0.6823]]}}, "notes_on_the_results": {"notes": ["Through its 6 S, Cr shares edges with 3 Cr and 3 Np. Through its 6 S, Np shares edges with 6 Cr. That count leaves out K.", "The magnetic order is undecided, since the runs disagree on how the lowest states rank.", "The magnetic order is in doubt, since the runs that ranked the orders may have filled the orbitals differently.", "The band gap is indirect, from the zone-boundary point k = (0, 1, 0.5) to a point near k = (0.67, 0, −0.2). Both edges of the gap belong to the majority spin. The least direct gap within one spin lies at a point near k = (0.67, 0, −0.2). r²SCAN puts the filled 5f levels of neptunium too high and the empty ones too low, so the real gap may be much wider than r²SCAN's. Here k is in the reciprocal axes of the conventional cell.", "Its bands and formation energy have no values with spin–orbit coupling, since the further runs for that didn't find the crystal's gap again, even without the coupling. In r²SCAN their gaps are 1.02 eV with it and 1.15 eV without it, on their own k-mesh."]}, "run_times": {"relaxation_and_ground_state": ["The learned potential PET-OMat, first guess at the structure, which DFT may not use (11 atoms): 9 s on 4 vCPUs (AMD EPYC).", "r²SCAN single point, 14 runs (spin-polarised): from 11 s (11 atoms, 24 k-points, light settings) to 89 s (22 atoms, 12 k-points, light settings) on 4 vCPUs, summing to 9.0 min.", "r²SCAN single point, 11 runs (spin-polarised): from 21 s (11 atoms, 180 k-points) to 13 min (22 atoms, 90 k-points) on 16 vCPUs, summing to 37 min.", "r²SCAN relaxation, 6 runs (spin-polarised): from 33 s (11 atoms, 40 k-points, 5 steps) to 6.0 min (22 atoms, 24 k-points, 5 steps) on 16 vCPUs, summing to 15 min.", "r²SCAN single point with band energies, 3 runs (11 atoms, 180 k-points, spin-polarised): from 24 s (bands at 17 k-points) to 63 s (bands at 111 k-points) on 16 vCPUs, summing to 1.9 min.", "r²SCAN single point with band energies (11 atoms, 24 k-points, bands at 16 k-points, spin-polarised): 54 s on 4 vCPUs (Intel Xeon).", "r²SCAN+SOC single point with band energies (11 atoms, 24 k-points, bands at 16 k-points): 71 s on 16 vCPUs (Intel Xeon).", "Together these used 15 vCPU-hours."]}}